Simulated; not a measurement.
{"formula": "CsO2", "space_group": "I4/mmm", "property": "relaxed structure and ground state", "method": {"name": "LDA", "program": "dft", "in_general": "The crystal is relaxed with density functional theory in a plane-wave PAW code, using LDA, the local density approximation, with spin. DFT starts from a learned potential's guess (PET-MAD or PET-OMat) where that lies near the starting structure, and from the starting structure too where the guess goes far. A few collinear magnetic orders are tried wherever a moment survives, and the relaxation keeps the starting symmetry unless such an order lowers it. All this is at 0 K, for perfectly ordered crystals, without zero-point energy, spin–orbit coupling, a Hubbard U or long-range dispersion forces.", "caveats": ["The ground state's runs didn't search the filling of the open d or f shell, so a state of lower energy, perhaps with a gap, may have been missed.", "Its PAW files were made for PBE, and in tests two programs' LDA formation energies typically differed by 0.01 eV per atom, and by 0.02 in oxides."]}, "values": {"volume_Å3_per_atom": 20.58, "density_g_per_cm3": 4.44, "formation_energy_eV_per_atom": -1.12, "band_gap_eV": 0.0, "magnetic_order": "ferromagnetic", "net_spin_moment_μB_per_formula_unit": 1.0, "largest_atomic_spin_moment_μB": 0.31}, "structure": {"cell": {"a": 4.203, "c": 6.989}, "sites": [["Cs", "2a", 0, 0, 0], ["O", "4e", 0, 0, 0.4062]], "relaxed_in": "LDA", "starting_structure": "a calculated one from the Materials Project", "before_relaxation": {"space_group": "I4/mmm", "cell": {"a": 4.366, "c": 7.254}, "sites": [["Cs", "2a", 0, 0, 0], ["O", "4e", 0, 0, 0.4077]]}}, "notes_on_the_results": {"notes": ["Relaxed CsO₂: space group I4/mmm, 3 atoms in the primitive cell, 20.58 Å³ per atom, 4.44 g/cm³", "Neighbours: Cs has 10 O (2 at 2.84 and 8 at 3.04 Å). O has 1 O at 1.31 Å and 5 Cs (1 at 2.84 and 4 at 3.04 Å).", "Formation energy: −1.120 eV per atom, from bcc Cs (space group Im-3m) and O₂ molecules.", "Magnetism: ferromagnetic, with a net moment of 1.00 μB per formula unit (μ₀M = 0.189 T). The moments within atomic spheres, whose radii are about 0.4 of each atom's shortest bond and so grow with it, are O 0.31 μB.", "This is the lowest state found from six collinear starts. On the structure relaxed from parallel spins, rougher runs with fewer k-points give the states these energies in meV per O, by the share of O–O pairs that are opposed: parallel, 0; half at 3.69 Å, half at 4.20 Å and 3/5 at 6.99 Å, +20; half at 3.69 Å, all at 4.20 Å and 2/5 at 6.99 Å, +29; all at 3.69 Å, none at 4.20 Å and 4/5 at 6.99 Å, +50. With each relaxed and with the full k-points, the best other state lies 7.0 meV per O higher. That state (half at 3.69 Å, half at 4.20 Å and 3/5 at 6.99 Å) ends in a cell of another shape, which differs from this one by a strain of up to 10%, so the difference isn't a coupling of the spins alone. The list leaves out further states, from +52 up.", "Band gap (LDA): none, so it is a metal. The density of states at the Fermi level, averaged over about 0.1 eV, is 0.98 per eV per atom. Its spin polarisation is 100%, in favour of the minority spin. It is a half-metal: the majority spin has a gap of 4.01 eV, with the Fermi level 0.66 eV above the gap's lower edge. But its O₂ or O₃ groups have unpaired electrons, which LDA spreads into a band. The superoxides of K, Rb and Cs are really insulators (Kováčik et al., 2012, arXiv:1206.1423), and this crystal may well be one too."]}, "run_times": {"this_calculation": ["LDA single point, 9 runs: from 1 s (3 atoms, 7×7×7 k-mesh, light settings) to 6 s (6 atoms, 256 k-points, spin-polarised, light settings) on 4 vCPUs (Intel Xeon), summing to 29 s.", "LDA single point, 3 runs (spin-polarised): from 7 s to 24 s (both of those: 12 atoms, 128 k-points, light settings) on 16 vCPUs (AMD EPYC), summing to 44 s.", "LDA relaxation (3 atoms, 600 k-points, spin-polarised, 7 steps): 25 s on 4 vCPUs (Intel Xeon).", "LDA relaxation, 3 runs (spin-polarised): from 6 s (6 atoms, 324 k-points, 2 steps) to 23 s (6 atoms, 300 k-points, 13 steps) on 16 vCPUs (AMD EPYC), summing to 41 s.", "LDA single point with band energies, 2 runs (3 atoms, 3,456 k-points, spin-polarised): 25 s (bands at 10 k-points) and 27 s (bands at 301 k-points) on 4 vCPUs (Intel Xeon).", "Together these used 30 vCPU-minutes."]}}